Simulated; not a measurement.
{"formula": "Y2MgCu2", "space_group": "Immm", "property": "orbital make-up of the electronic states", "method": {"name": "r²SCAN, with Löwdin's projections of the states", "program": "our DFT code", "known_error": "In our tests on 61 crystals, our DFT code and VASP agreed within 0.05 eV on a centre and 1 point on a share nine times in ten, but another choice of orbitals often changes a share by 10 to 60% of itself, and typically moves a centre by 0.1 eV, or by 0.3 for an early metal's d and 0.7 for a metal's p."}, "notes": ["Our DFT code projects the states on free atoms' orbitals, made orthogonal by Löwdin's method, and our own script averages over energy, so counts and shares are approximate.", "A shell's centre is the mean energy of the middle 80% of its filled states, over all its element's atoms, and its marks are the means around their 10% and 90% points. Its count includes its share of the bonds, so a formally empty shell has one too.", "Energies are from the Fermi level, and states are counted down to −12 eV, or −17 for Y 4d. A shell may have gaps between its marks, so its centre is a mean and needn't be a level. Weight in a distant band can pull a mark far out, and the centre too.", "Densities of states are of both spins, and are converged to about 5%, except beside narrow peaks and in dips. Those at the Fermi level are averaged over about 0.1 eV, so beside a steep edge they take in its tail.", "The rest of the states lies in shells that aren't named, such as most elements' outer s, or in no orbital, as between the atoms. Most metals' empty p shells aren't projected on, so their neighbours' counts and shares take in part of that weight.", "The d shell of Y is wide enough to take in part of the neighbours' states, so its weight in the filled states and at the Fermi level can be too high."], "values": {"filled_shells": {"Y 4d": {"electrons_per_atom": 2.3, "centre_eV": -1.78, "lower_mark_eV": -4.0, "upper_mark_eV": -0.2}, "Cu 3d": {"electrons_per_atom": 9.7, "centre_eV": -3.28, "lower_mark_eV": -3.8, "upper_mark_eV": -2.7}}, "states_at_the_fermi_level_per_eV_per_atom": 0.64, "mean_states_per_eV_per_atom_in_ranges_from_the_fermi_level": {"−1.5 to 0 eV": 0.58, "−0.3 to 0 eV": 0.64, "0 to 0.3 eV": 0.73, "0 to 1.5 eV": 0.89}, "shares_at_the_fermi_level_percent": {"Y 4d": 67, "Cu 3d": 5, "the rest": 28}, "states_at_the_fermi_level_per_eV_per_atom_of_its_element": {"Y 4d": 1.07, "Cu 3d": 0.087}}, "structure": {"cell": {"a": 4.473, "b": 5.889, "c": 8.12}, "sites": [["Y", "4i", 0, 0, 0.2903], ["Mg", "2b", 0, 0.5, 0.5], ["Cu", "4g", 0, 0.2954, 0]], "relaxed_in": "r²SCAN", "starting_structure": "a calculated one from the Alexandria database"}, "ground_state": {"method": "r²SCAN", "program": "our DFT code", "energy_above_hull_meV_per_atom": 35, "magnetic_order": "none"}, "notes_on_the_results": {"notes": ["Within 1.5 eV of the Fermi level the density of states, per eV and atom and averaged over about 0.1 eV, is highest (1.18) at +0.90 eV. It stays above half of that from −0.72 to +1.48 eV. Within 1.5 eV of the Fermi level it is lowest (0.38) at −0.95 eV.", "The remaining notes are on the crystal's structure and ground state.", "The crystal lies 35 meV per atom above another structure of this formula, a measured one (COD 7222594) in space group P4/mbm."]}, "run_times": {"this_property": ["Our DFT code, r²SCAN single point with density of states (5 atoms, 10×10×10 k-mesh, 18×18×18 k-mesh for the density of states): 47 s on 16 vCPUs (Intel Xeon)."]}}